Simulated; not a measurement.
{"formula": "CaAl2Si3O10·3H2O", "space_group": "Cc", "property": "Bader charges", "method": {"name": "r²SCAN, with Bader's analysis of the density", "program": "our DFT code", "known_error": "In our tests on over 100 crystals, our DFT code's and VASP's mean charges of an element differed by 0.01 e in the median, and by about 0.3 e at most, in perchlorates, where our DFT code's match a calculation with all the electrons."}, "notes": ["Sites are numbered by element in the order of the structure's list, and are given only where an element's atoms differ by 0.05 e or more.", "A Bader charge is not an oxidation state: in a salt it's usually smaller, and in an alloy it also counts how the atoms share the space.", "Our own script averages the atoms' charges, and gives any maximum of the density on a bond between two like atoms of a non-metal or metalloid to those atoms.", "The remaining notes are on the crystal's structure and ground state.", "The gap in r²SCAN is typically 20 to 30% too narrow, by our tests."], "values": {"mean_charges_e": {"Ca": 1.69, "Al": 2.58, "H": 0.63, "Si": 3.34, "O": -1.59}, "charges_of_unlike_sites_e": {"O1": -1.68, "O2": -1.69, "O3": -1.69, "O4": -1.68, "O5": -1.28, "O6": -1.68, "O7": -1.68, "O8": -1.27, "O9": -1.69, "O10": -1.68, "O11": -1.27, "O12": -1.67, "O13": -1.67}, "mean_basin_volumes_Å3": {"Ca": 12.3, "Al": 3.5, "H": 2.0, "Si": 2.7, "O": 18.2}}, "structure": {"cell": {"a": 6.511, "b": 18.958, "c": 9.772, "beta": 109.06}, "sites": [["Ca", "4a", 0.0009, 0.1074, -0.0008], ["Al", "4a", 0.1884, 0.0327, 0.3822], ["Al", "4a", 0.2746, 0.2121, 0.5457], ["H", "4a", 0.0274, 0.3943, 0.3194], ["H", "4a", 0.0752, 0.4685, 0.3937], ["H", "4a", 0.3409, 0.3078, 0.2192], ["H", "4a", 0.3701, 0.2014, 0.9905], ["H", "4a", 0.4582, 0.1597, 0.1353], ["H", "4a", 0.4389, 0.2551, 0.3512], ["Si", "4a", 0.0811, 0.0824, 0.6479], ["Si", "4a", 0.109, 0.3798, 0.9449], ["Si", "4a", 0.4008, 0.3329, 0.7774], ["O", "4a", 0.0226, 0.2186, 0.4091], ["O", "4a", 0.0455, 0.0989, 0.2636], ["O", "4a", 0.1118, 0.0211, 0.5383], ["O", "4a", 0.1138, 0.0503, 0.8066], ["O", "4a", 0.1409, 0.4228, 0.3854], ["O", "4a", 0.1753, 0.3621, 0.7999], ["O", "4a", 0.2543, 0.145, 0.6629], ["O", "4a", 0.3253, 0.1729, 0.0585], ["O", "4a", 0.3313, 0.3887, 0.081], ["O", "4a", 0.3387, 0.2959, 0.6208], ["O", "4a", 0.4112, 0.3045, 0.3224], ["O", "4a", 0.4652, 0.049, 0.4179], ["O", "4a", 0.4766, 0.1867, 0.4738]], "relaxed_in": "r²SCAN", "starting_structure": "a measured one from the Crystallography Open Database"}, "ground_state": {"method": "r²SCAN", "program": "our DFT code", "energy_above_hull_meV_per_atom": 8, "magnetic_order": "none"}, "notes_on_the_results": {"notes": ["The basins leave out 3% of the cell, where the density is under 0.001 electrons per bohr³."]}, "run_times": {"this_property": ["Our DFT code, r²SCAN single point with Bader charges (50 atoms, 81 k-points): 39 s on 16 vCPUs (AMD EPYC)."]}}